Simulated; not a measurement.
{"formula": "Bi", "space_group": "R-3m", "property": "Raman spectrum", "method": {"name": "harmonic modes at Γ, from force constants by displacements in r²SCAN+rVV10", "program": "The DFT code, with our own scripts for the modes and their symmetries", "known_error": "In our tests on 8 metals, half of 23 measured Raman lines were met within 2.1%, but three were 13 to 15% off."}, "notes": ["The lines' areas aren't calculated.", "The k-points can move a metal's low modes far: in our tests a denser mesh raised one by half in one metal, and made a large imaginary one real in another.", "The vibrations are calculated without spin–orbit coupling, which can shift them with such heavy atoms."], "caution": "Some of these results are doubtful; see the notes after them.", "structure": {"cell": {"a": 4.52, "c": 12.042}, "sites": [["Bi", "6c", 0, 0, 0.2336]], "relaxed_in": "r²SCAN+rVV10", "starting_structure": "a measured one from the Crystallography Open Database"}, "values": {"lines_allowed_by_symmetry": 2, "strongest_line_cm-1": null, "strongest_line_percent_of_area": null, "strongest_line_efficiency_1e-9_per_cm_per_sr": null, "total_efficiency_1e-9_per_cm_per_sr": null, "lines": [{"frequency_cm-1": 82, "symmetry": "Eg"}, {"frequency_cm-1": 111, "symmetry": "A1g"}], "optical_modes_by_where_symmetry_allows_them": {"Raman": "A1g + Eg"}}, "measured": ["The measured highest Raman-active phonon that isn't an LO mode is 97 cm⁻¹, by Raman spectroscopy, on a single crystal (Yu et al., arXiv:2311.01321, 2023).", "A measured frequency includes anharmonicity, which a harmonic one leaves out, and a mode that the measurement doesn't see can lie higher."], "ground_state": {"method": "r²SCAN+rVV10", "program": "dft", "energy_above_hull_meV_per_atom": 0, "magnetic_order": "none"}, "notes_on_the_results": {"notes": ["This crystal's measured lines, matched by symmetry and order, are as quoted by Chen et al. (arXiv:2211.07681).", "In r²SCAN+rVV10 the crystal has no gap, so any laser would be in resonance.", "A separate calculation of its harmonic spectrum, by frozen waves, found no imaginary mode at its own wavevectors."]}, "run_times": {"this_property": ["r²SCAN+rVV10 finite-difference Γ-point phonons with their ground state (2 atoms, 15×15×15 k-mesh): 35 s on 16 vCPUs (AMD EPYC)."]}}